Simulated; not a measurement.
{"formula": "Ba2Pt6ZnB", "space_group": "R-3m", "property": "Bader charges", "method": {"name": "r²SCAN, with Bader's analysis of the density", "program": "our DFT code", "known_error": "In our tests on over 100 crystals, our DFT code's and VASP's mean charges of an element differed by 0.01 e in the median, and by about 0.3 e at most, in perchlorates, where our DFT code's match a calculation with all the electrons."}, "notes": ["A Bader charge is not an oxidation state: in a salt it's usually smaller, and in an alloy it also counts how the atoms share the space.", "Our own script averages the atoms' charges, and gives any maximum of the density on a bond between two like atoms of a non-metal or metalloid to those atoms.", "Electrons between the atoms, as in an electride, count as an atom's unless the density has a maximum there.", "The values leave out spin–orbit coupling."], "structure": {"cell": {"a": 5.957, "c": 19.011}, "sites": [["Ba", "6c", 0, 0, 0.2866], ["Pt", "18h", 0.1519, 0.8481, 0.1112], ["Zn", "3a", 0, 0, 0], ["B", "3b", 0, 0, 0.5]], "relaxed_in": "r²SCAN", "starting_structure": "a calculated one from the Alexandria database"}, "values": {"mean_charges_e": {"Ba": 1.32, "Pt": -0.55, "Zn": 0.38, "B": 0.28}, "mean_basin_volumes_Å3": {"Ba": 23.4, "Pt": 21.4, "Zn": 13.6, "B": 6.1}}, "ground_state": {"method": "r²SCAN", "program": "our DFT code", "energy_above_hull_meV_per_atom": 70, "magnetic_order": "none"}, "run_times": {"this_property": ["Our DFT code, r²SCAN single point with Bader charges (10 atoms, 675 k-points): 66 s on 4 vCPUs (Intel Xeon)."]}}